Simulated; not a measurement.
{"formula": "Ta2Ni3Pt4", "space_group": "C2/m", "property": "orbital make-up of the electronic states", "method": {"name": "r²SCAN, with Löwdin's projections of the states", "program": "our DFT code", "known_error": "In our tests on 61 crystals, our DFT code and VASP agreed within 0.05 eV on a centre and 1 point on a share nine times in ten, but another choice of orbitals often changes a share by 10 to 60% of itself, and typically moves a centre by 0.1 eV, or by 0.3 for an early metal's d and 0.7 for a metal's p."}, "notes": ["Our DFT code projects the states on free atoms' orbitals, made orthogonal by Löwdin's method, and our own script averages over energy, so counts and shares are approximate.", "A shell's centre is the mean energy of the middle 80% of its filled states, over all its element's atoms, and its marks are the means around their 10% and 90% points. Its count includes its share of the bonds, so a formally empty shell has one too.", "Energies are from the Fermi level, and states are counted down to −12 eV, or −17 for Ta 5d. A shell may have gaps between its marks, so its centre is a mean and needn't be a level. Weight in a distant band can pull a mark far out, and the centre too.", "Densities of states are of both spins, and are converged to about 5%, except beside narrow peaks and in dips. Those at the Fermi level are averaged over about 0.1 eV, so beside a steep edge they take in its tail.", "The rest of the states lies in shells that aren't named, such as most elements' outer s, or in no orbital, as between the atoms. Most metals' empty p shells aren't projected on, so their neighbours' counts and shares take in part of that weight.", "These states are calculated without spin–orbit coupling, which would split Pt 5d and Ta 5d."], "structure": {"cell": {"a": 8.695, "b": 3.841, "c": 8.045, "beta": 109.58}, "sites": [["Ta", "4i", 0.3258, 0, 0.7666], ["Ni", "2a", 0, 0, 0], ["Ni", "4i", 0.3349, 0, 0.449], ["Pt", "4i", 0.0122, 0, 0.3371], ["Pt", "4i", 0.3368, 0, 0.1115]], "relaxed_in": "r²SCAN", "starting_structure": "a calculated one from the Alexandria database"}, "values": {"filled_shells": {"Ta 5d": {"electrons_per_atom": 3.9, "centre_eV": -3.41, "lower_mark_eV": -6.2, "upper_mark_eV": -0.7}, "Ni 3d": {"electrons_per_atom": 8.8, "centre_eV": -1.6, "lower_mark_eV": -3.7, "upper_mark_eV": -0.5}, "Pt 5d": {"electrons_per_atom": 8.9, "centre_eV": -4.07, "lower_mark_eV": -6.1, "upper_mark_eV": -1.4}}, "states_at_the_fermi_level_per_eV_per_atom": 0.6, "mean_states_per_eV_per_atom_in_ranges_from_the_fermi_level": {"−1.5 to 0 eV": 1.43, "−0.3 to 0 eV": 1.02, "0 to 0.3 eV": 0.49, "0 to 1.5 eV": 0.43}, "shares_at_the_fermi_level_percent": {"Ni 3d": 39, "Pt 5d": 24, "Ta 5d": 21, "the rest": 15}, "states_at_the_fermi_level_per_eV_per_atom_of_its_element": {"Ta 5d": 0.58, "Ni 3d": 0.71, "Pt 5d": 0.32}}, "ground_state": {"method": "r²SCAN", "program": "our DFT code", "energy_above_hull_meV_per_atom": 52, "magnetic_order": "none"}, "notes_on_the_results": {"notes": ["Within 1.5 eV of the Fermi level the density of states, per eV and atom and averaged over about 0.1 eV, is highest (1.92) at −1.20 eV. It stays above half of that from −2.93 to −0.12 eV, which reaches beyond those 1.5 eV. Within 1.5 eV of the Fermi level it is lowest (0.21) at +0.95 eV."]}, "run_times": {"this_property": ["Our DFT code, r²SCAN single point with density of states (9 atoms, 11×11×11 k-mesh, 20×20×20 k-mesh for the density of states): 2.0 min on 16 vCPUs (AMD EPYC)."]}}